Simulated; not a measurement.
{"material": "amorphous Sn₇₁Al₂₉ oxide", "nominal_atomic_percent": {"Al": 10.16, "O": 64.97, "Sn": 24.87}, "how_its_cells_were_made": "The learned potential PET-MAD-S 1.6 cooled 6 melts of about 99 atoms (starting temperature 3300 to 4000 K) at 73 to 260 K/ps, with its pressure corrected to DFT's, to 45% of their starting temperature, and then to 300 K in a few ps. VASP, in r²SCAN+rVV10 without spin, then relaxed each glass's atoms and volume at 0 K. Springs kept the hot anions from pairing. So fast a quench leaves more disorder than a real glass has, and the composition may really crystallise or unmix.", "cell": "Number 3 of 6. One cell's values scatter about the glass's.", "atoms_in_the_cell": {"Al": 10, "O": 65, "Sn": 25}, "structure": {"method": "A learned potential's quench, last relaxed in r²SCAN+rVV10 by our DFT code.", "cubic_cell_side_angstrom": 10.638, "positions_angstrom": {"Al": [[5.27, 3.6, 8.88], [0.16, 6.48, 1.66], [8.03, 9.74, 9.93], [2.24, 8.27, 7.25], [4.88, 9.15, 6.31], [0.5, 9.71, 0.16], [7.73, 4.61, 7.15], [9.33, 10.51, 2.09], [0.1, 0.86, 4.83], [2.12, 1.0, 1.47]], "O": [[6.56, 9.01, 5.78], [1.53, 10.19, 4.55], [3.79, 4.48, 9.33], [3.14, 8.67, 8.9], [7.68, 3.61, 5.54], [1.12, 8.17, 1.02], [0.41, 8.68, 9.32], [8.86, 8.25, 5.76], [2.93, 1.51, 3.31], [5.65, 3.09, 3.99], [1.48, 6.18, 5.06], [1.1, 2.6, 1.23], [1.8, 0.21, 10.41], [7.95, 9.42, 2.67], [4.12, 10.52, 7.1], [1.99, 6.62, 8.12], [8.48, 9.14, 8.32], [2.78, 4.29, 4.04], [9.16, 6.68, 0.84], [0.56, 8.16, 6.58], [0.16, 4.97, 2.65], [4.1, 2.3, 5.95], [1.0, 4.07, 6.56], [6.88, 3.55, 9.76], [3.96, 5.22, 6.5], [0.1, 7.7, 3.18], [7.29, 0.71, 10.05], [9.62, 5.29, 5.11], [4.44, 10.08, 4.71], [7.2, 6.04, 6.15], [8.74, 1.54, 1.85], [3.45, 2.1, 0.82], [9.36, 9.81, 0.42], [6.1, 3.86, 7.4], [2.3, 2.13, 8.42], [9.37, 3.83, 0.17], [1.17, 1.62, 6.01], [5.93, 0.5, 1.98], [3.1, 9.97, 1.92], [9.94, 1.05, 8.69], [8.11, 3.9, 2.8], [9.67, 10.59, 3.8], [5.59, 8.13, 2.18], [6.52, 6.02, 0.96], [5.64, 8.17, 7.9], [0.6, 10.53, 1.88], [7.9, 5.95, 8.54], [1.37, 5.76, 0.46], [5.22, 5.77, 3.74], [6.91, 8.52, 10.52], [9.57, 0.21, 6.15], [4.57, 10.31, 10.2], [3.54, 7.97, 6.04], [3.92, 7.14, 0.15], [3.61, 4.64, 1.52], [8.04, 6.85, 3.48], [7.03, 0.99, 4.49], [7.05, 1.2, 7.22], [1.09, 4.13, 9.1], [10.59, 2.53, 3.9], [3.14, 7.43, 3.15], [5.79, 2.95, 1.46], [1.71, 10.1, 7.46], [4.83, 1.94, 9.06], [9.08, 3.48, 7.84]], "Sn": [[7.48, 7.69, 7.2], [10.37, 9.74, 7.63], [4.82, 9.8, 2.84], [0.44, 2.55, 7.82], [1.94, 7.33, 9.98], [7.58, 7.67, 1.76], [8.11, 9.97, 4.88], [9.94, 3.22, 1.99], [3.5, 6.18, 4.85], [3.99, 3.15, 2.86], [7.05, 2.15, 2.82], [10.35, 7.14, 5.08], [1.68, 8.95, 2.94], [5.02, 8.44, 9.75], [8.0, 5.17, 10.44], [7.57, 5.17, 4.3], [8.03, 2.01, 8.71], [2.28, 3.84, 0.09], [3.08, 0.34, 8.8], [2.52, 4.74, 7.7], [5.41, 1.4, 0.22], [4.6, 6.35, 1.9], [0.79, 4.28, 4.55], [6.07, 2.36, 5.93], [2.98, 0.79, 5.43]]}}, "density": {"method": "The volume that VASP's r²SCAN+rVV10 gave after the learned potential's quench.", "known_error": "It was 4% from the measured density (root mean square) in 45 oxide glasses and dense films.", "g_per_cm3": 5.9}, "thermal_conductivity": {"method": "Calculated by the harmonic theory of Allen and Feldman, in r²SCAN+rVV10 without spin, by our plane-wave PAW DFT code. That relaxed the cell's atoms again at its volume, to 0.003 eV/Å, and found its force constants by perturbation theory, at 500 eV and Γ. They were interpolated to 4×4×4 wavevectors, with the long-ranged forces of the Born charges. A mode's diffusivity sums its couplings to the others by the heat flux, and we gave that sum's delta function a Gaussian's standard deviation of 1.2 meV, which is four spacings of the lower half of the modes. The modes have Bose–Einstein statistics, and the structure is frozen at every temperature. Anharmonicity, the long free paths of sound waves, any electrons' heat and a film's interfaces are left out.", "known_error": "It usually reads low, and it failed its check on films. For about 55 bulk oxide glasses at room temperature, it gave a median 0.8 of the measured value, and 0.65 to 1.1 for eight in ten. About a quarter of those were measured as diffusivities, which we multiplied by our own heat capacities. For 19 oxide and nitride films the median was 0.8 too, but that range was 0.5 to 1.6, and it predicted the changes between one laboratory's films no better than assuming none. In–Zn and In–Ga–Zn oxides read 0.45 to 0.75, and no oxide of Hf or Zr could be checked. Other temperatures are nearly unchecked, and the cold values can be much lower still, as Si₃N₄'s was at 100 K.", "at_300_k_w_per_m_k": 0.822, "along_x_y_and_z_at_300_k_w_per_m_k": [0.815, 0.771, 0.88], "by_temperature_w_per_m_k": {"100 K": 0.408, "150 K": 0.564, "200 K": 0.678, "250 K": 0.762, "300 K": 0.822, "400 K": 0.899, "500 K": 0.942, "600 K": 0.968}}, "dielectric_response": {"method": "Perturbation theory in r²SCAN+rVV10 by our DFT code, on a shifted 2×2×2 mesh, with the ions' part from the harmonic modes at Γ. One soft mode can dominate that part in a cell.", "known_error": "These weren't themselves checked against measurements. In 356 oxide cells both constants were a median 2% above those of a method in VASP, whose static constant erred by about 25% against measured oxides. That one was 1.6 to 1.8 times too high for five of nine films with much La or Zr, and only 0.4 to 0.6 of the four highest measured constants, those of Nb₂O₅, SrTa₂O₆, LaLuO₃ and a bismuth borate.", "electronic_dielectric_constant": 3.97, "static_dielectric_constant": 15.9, "mean_born_charges_e": {"Al": 2.96, "O": -2.03, "Sn": 4.09}}, "notes_on_the_results": {"remarks": ["1 of the 6 melts showed Bragg peaks at first, and ended amorphous only when cooled again, faster."]}, "run_times": ["r²SCAN+rVV10 relaxation, perturbation theory with a field and Allen–Feldman sums in our DFT code (100 atoms): 537 s on 16 vCPUs (AMD EPYC)."]}